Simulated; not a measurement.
{"material": "amorphous Si₁₅As₆Se₇₉", "nominal_atomic_percent": {"As": 6.0, "Se": 79.0, "Si": 15.0}, "how_its_cells_were_made": "A learned potential (a NEP) cooled 6 melts of about 100 atoms (starting temperature 1200 K) at 0.7 K/ps, under 0.3 GPa, and another, PET-MAD, annealed them. VASP, in r²SCAN+rVV10 without spin, then relaxed each glass's atoms and volume at 0 K. The melts were cooled under a load, which was chosen to bring six trial glasses near their measured densities. So fast a quench leaves more disorder than a real glass has, and the composition may really crystallise or unmix.", "cell": "Number 3 of 6. One cell's values scatter about the glass's.", "atoms_in_the_cell": {"As": 6, "Se": 79, "Si": 15}, "structure": {"method": "A learned potential's quench, last relaxed in r²SCAN+rVV10 by our DFT code.", "cubic_cell_side_angstrom": 14.582, "positions_angstrom": {"As": [[11.0, 0.89, 9.64], [9.87, 5.62, 0.28], [8.77, 0.53, 4.87], [9.74, 6.83, 8.38], [14.07, 7.33, 2.72], [8.4, 4.09, 6.81]], "Se": [[0.02, 8.34, 4.84], [0.01, 7.37, 9.74], [4.34, 4.24, 8.9], [6.17, 9.46, 7.52], [11.91, 1.62, 2.51], [12.58, 9.93, 0.62], [9.67, 8.71, 6.79], [2.9, 3.11, 2.3], [10.29, 12.63, 2.63], [6.02, 6.51, 12.41], [7.41, 2.99, 13.16], [6.36, 12.87, 8.98], [3.88, 12.02, 13.78], [12.92, 13.59, 4.98], [6.98, 1.96, 9.03], [12.93, 13.37, 0.29], [6.55, 13.51, 11.23], [13.58, 3.84, 10.77], [12.88, 7.78, 8.01], [1.32, 12.91, 6.73], [10.11, 3.17, 9.79], [0.61, 12.33, 12.61], [11.07, 1.21, 13.06], [11.94, 12.53, 10.88], [9.08, 7.85, 14.21], [13.06, 4.19, 14.43], [11.57, 10.73, 9.45], [8.0, 0.91, 2.6], [6.69, 14.35, 5.9], [11.43, 8.8, 10.83], [14.04, 11.53, 1.44], [7.54, 5.91, 8.17], [9.32, 4.39, 12.85], [9.46, 5.57, 5.23], [14.56, 5.0, 3.22], [0.57, 1.66, 4.61], [3.84, 3.91, 13.34], [1.9, 7.04, 8.48], [5.41, 7.03, 4.52], [6.58, 5.51, 1.17], [5.69, 9.07, 9.85], [8.32, 10.36, 7.74], [1.72, 1.58, 10.09], [4.74, 0.43, 11.51], [1.91, 0.89, 13.77], [1.91, 13.35, 3.05], [9.77, 14.22, 7.87], [11.89, 6.1, 13.6], [6.23, 9.24, 4.37], [11.67, 7.1, 2.87], [13.14, 1.1, 8.0], [6.32, 3.63, 5.65], [13.69, 0.76, 1.19], [11.83, 2.78, 5.9], [0.74, 4.67, 14.08], [3.22, 12.11, 9.9], [14.21, 13.02, 10.57], [3.19, 7.27, 3.89], [11.32, 9.43, 2.58], [9.33, 0.55, 11.59], [2.81, 6.89, 1.54], [8.9, 10.9, 14.37], [3.44, 12.19, 5.95], [8.47, 13.25, 14.16], [2.69, 9.15, 11.74], [9.41, 12.76, 4.78], [10.67, 3.95, 4.01], [13.56, 6.64, 6.16], [3.73, 1.36, 6.95], [6.41, 12.14, 2.36], [5.62, 9.14, 0.39], [2.53, 9.22, 7.79], [2.71, 11.29, 3.91], [12.96, 1.36, 11.84], [9.3, 7.9, 10.49], [11.87, 4.66, 9.32], [0.89, 3.94, 7.57], [5.06, 0.67, 0.64], [8.25, 9.05, 3.12]], "Si": [[5.43, 2.74, 7.53], [3.87, 14.29, 13.51], [7.33, 10.29, 1.4], [2.59, 11.42, 11.96], [5.98, 4.65, 13.71], [1.63, 4.93, 1.66], [3.43, 2.23, 0.27], [8.28, 13.37, 1.84], [3.57, 9.84, 9.74], [14.49, 2.53, 9.05], [7.53, 14.57, 8.0], [0.59, 13.97, 4.83], [6.85, 7.33, 14.37], [2.67, 2.79, 8.39], [12.9, 1.28, 4.54]]}}, "density": {"method": "The volume that VASP's r²SCAN+rVV10 gave after the learned potential's quench.", "known_error": "It was about 4% under the measured density in 32 chalcogenide glasses and films.", "g_per_cm3": 3.81}, "thermal_conductivity": {"method": "Calculated by the harmonic theory of Allen and Feldman, in r²SCAN+rVV10 without spin, by our plane-wave PAW DFT code. That relaxed the cell's atoms again at its volume, to 0.003 eV/Å, and found its force constants by perturbation theory, at 300 eV and Γ. They were interpolated to 4×4×4 wavevectors, with the long-ranged forces of the Born charges. A mode's diffusivity sums its couplings to the others by the heat flux, and we gave that sum's delta function a Gaussian's standard deviation of 0.4 meV, which is four spacings of the lower half of the modes. The modes have Bose–Einstein statistics, and the structure is frozen at every temperature. Anharmonicity, the long free paths of sound waves, any electrons' heat and a film's interfaces are left out.", "known_error": "It usually reads low, and it failed its check on changes. For about 35 chalcogenide glasses and films at room temperature, it gave a median of about 0.75 of the measured value, and 0.6 to 1.15 for eight in ten. Most bulk selenides read about 0.7, as did Ge₂Sb₂Te₅, the best-measured film, while one laboratory's films and two Te-rich glasses mostly read high. It followed the changes among bulk Ge–Ga–Se glasses, but among like tellurides it did worse than assuming none. Other temperatures are unchecked, and many such glasses soften or crystallise below 600 K.", "at_300_k_w_per_m_k": 0.139, "along_x_y_and_z_at_300_k_w_per_m_k": [0.174, 0.141, 0.104], "by_temperature_w_per_m_k": {"100 K": 0.125, "150 K": 0.133, "200 K": 0.136, "250 K": 0.138, "300 K": 0.139, "400 K": 0.141, "500 K": 0.142, "600 K": 0.142}}, "dielectric_response": {"method": "Perturbation theory in r²SCAN+rVV10 by our DFT code, on one shifted k-point, with the ions' part from the harmonic modes at Γ. One soft mode can dominate that part in a cell.", "known_error": "These weren't checked against measurements, and defect levels in a quenched cell's gap can inflate them. In 99 chalcogenide cells the electronic constant was a median 6% above that of a method in VASP, and the static one 9%. In this cell, the program warned that the k-points may be too few for this response.", "electronic_dielectric_constant": 6.37, "static_dielectric_constant": 8.43, "mean_born_charges_e": {"As": 1.88, "Se": -0.59, "Si": 2.35}}, "run_times": ["r²SCAN+rVV10 relaxation, perturbation theory with a field and Allen–Feldman sums in our DFT code (100 atoms): 1,224 s on 16 vCPUs (AMD EPYC)."]}